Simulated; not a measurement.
{"formula": "C12H12Ag2CoN8", "space_group": "P-42_1c", "property": "lattice thermal conductivity", "of": {"temperature_K": 600}, "method": {"name": "the phonons' Boltzmann equation with three-phonon, four-phonon and isotope scattering but none by spins, and wave-like tunnelling between branches, on forces from r²SCAN+rVV10", "program": "The DFT code, phono3py 4.13 and FourPhonon 1.3, with our own scripts for the force constants", "known_error": "In our tests near 300 K, some in PBEsol, crystals that were too anharmonic for this method or had imaginary modes came out at 0.3 to 4 times the measured value."}, "notes": ["The forces are those of the ferromagnetic state that was calculated, at 0 K. Heat that the spins carry is left out, and so is their scattering of phonons. That scattering would lower the lattice's part, above all where the spins are disordered. In our test at 300 K, MnF₂, MnO and MnTe, and NiO and Fe₂O₃ with a U, came out at 0.7 to 1.4 times their measured conductivities, but Cr₂O₃ at 3.4 times.", "An element's sites are numbered in the order in which the structure lists them.", "Wavevectors q are in the reciprocal axes of the conventional cell.", "The remaining notes are on the crystal's structure and ground state.", "Without a U, the gap in r²SCAN+rVV10 of a compound with moments on an open d shell can be several times too narrow.", "r²SCAN+rVV10 can choose the wrong magnetic order, or give one to a crystal that really has none."], "caution": "Some of these results are doubtful; see the notes after them.", "values": {"conductivity_W_per_m_K": null}, "structure": {"cell": {"a": 11.271, "c": 5.965}, "sites": [["Ag", "4d", 0, 0.5, 0.1468], ["Co", "2a", 0, 0, 0], ["C", "8e", 0.0159, 0.2444, 0.8136], ["C", "8e", 0.1267, 0.8536, 0.6567], ["C", "8e", 0.1225, 0.7427, 0.5628], ["N", "8e", -0.0388, 0.1389, 0.8157], ["N", "8e", 0.0315, 0.6809, 0.6631], ["H", "8e", 0.0722, 0.1841, 0.3792], ["H", "8e", 0.0908, 0.2661, 0.919], ["H", "8e", 0.1766, 0.7042, 0.4327]], "relaxed_in": "r²SCAN+rVV10", "starting_structure": "a measured one from the Crystallography Open Database"}, "ground_state": {"method": "r²SCAN+rVV10", "program": "dft", "energy_above_hull_meV_per_atom": 195, "magnetic_order": "ferromagnetic", "kind_of_order_is_decided_in_this_method": false}, "notes_on_the_results": {"notes": ["The conductivity isn't settled, since the calculation gives its phonons a mean width of 24.1% of their frequencies, counting none as over 100%, which is too wide for the method, whose limit is 8%. That width may be the method's error, since the crystal has stiff bonds, with phonons up to 3262 cm⁻¹, and where such bonds swing, as in a molecular ion, this method can overstate four-phonon scattering. Without four-phonon scattering, whose calculated rates are unsure once they are so high, the mean width would be 2.6%. The fitted force constants give no imaginary phonon.", "The solution itself came to 1.58 W/(m K), as a mean over directions. That and the figures below may be far off, and count as no values. In our tests, crystals that were too anharmonic mostly came out at 0.4 to 0.9 times their measured conductivities, but CuI at 4 times. The force constants were fitted to the forces in 36 randomly displaced supercells, with Born charges found by perturbation theory with PBEsol+U, on the crystal as relaxed in that, with a U of 3.32 eV on Co.", "By direction, the solution came to 1.71 W/(m K) in the plane of a and b, and 1.31 along c.", "The heat capacity is 2.50 MJ/(m³ K). In displacements as large as classical thermal motion's, the cubic forces are 16% of the harmonic ones. The strongest bonds set that figure, which says little of a loosely held atom. Over all the modes, most of which carry little heat, the phonons' widths are on average 24.1% of their frequencies, and would be 2.6% without four-phonon scattering. Four-phonon collisions make 42% of the scattering of those that carry the heat.", "Half of the heat is carried by phonons below 37 cm⁻¹, and nine tenths below 321, in a spectrum that reaches 3262 and whose widest gap runs from 1507 to 3217. Half is carried by free paths of over 2.1 nm, in modes that hold 0.62% of the heat capacity. Half is carried by phonons that are faster than 1.6 km/s, and half by those that live longer than 1.8 ps. These medians follow whichever modes still carry the heat, so more scattering can raise them.", "By frequency, in steps of 50 cm⁻¹ from zero, the shares of the heat are 60, 16, 3, 2, 3, 1 and 12%, with 3% above 350. By branch, counted from the lowest at each wavevector, the first 6 carry 23, 24, 8, 1, 5 and 1%, and the other 204 together 39%.", "These are the 8 modes with the largest shares of the heat on this mesh of 45 wavevectors, each with its number of equivalent wavevectors, its frequency, speed and lifetime, and their joint share: branch 1 at q = (1/3, 0, 0), ×4, 18 cm⁻¹, 1.7 km/s, 5.8 ps, 10.2%; branch 2 at q = (1/3, 0, 0), ×4, 21 cm⁻¹, 2.1 km/s, 3.0 ps, 8.2%; branch 2 at q = (1/3, 0, 1/5), ×8, 28 cm⁻¹, 1.5 km/s, 2.3 ps, 6.2%; branch 2 at q = (0, 0, 1/5), ×2, 23 cm⁻¹, 1.8 km/s, 5.1 ps, 6.0%; branch 1 at q = (0, 0, 1/5), ×2, 23 cm⁻¹, 1.8 km/s, 5.1 ps, 6.0%; branch 3 at q = (0, 0, 1/5), ×2, 37 cm⁻¹, 3.0 km/s, 1.9 ps, 5.8%; branch 1 at q = (1/3, 1/3, 0), ×4, 29 cm⁻¹, 1.6 km/s, 2.4 ps, 3.2%; branch 5 at q = (1/3, 0, 1/5), ×8, 43 cm⁻¹, 1.2 km/s, 1.8 ps, 2.8%. The modes nearest Γ also stand for the longer waves that the mesh misses, so their shares, and those of the lowest frequencies, depend on the mesh. The four-phonon rates are sampled at random, so the lifetime and share of a mode that is scattered mostly that way can be far off.", "It would be 11% higher without four-phonon scattering, the same with one isotope of each element, and the same by relaxation times, which treat every collision as resisting the flow. Tunnelling between modes gives 91% of it, or 1.4 W/(m K), which is left out of the shares of the heat above. In grains of 100 nm, whose walls scatter every phonon, it is 1.57 W/(m K), or 99% as much. That includes 1.4 W/(m K) of tunnelling, which was calculated again with the walls' scattering added to the modes' widths. Of the heat in those grains, tunnelling aside, half is carried below 38 cm⁻¹ and nine tenths below 321, and the lowest three branches carry 52%. With tunnelling, the conductivity within such a grain is 1.71 W/(m K) along a, 1.71 along b and 1.30 along c. Tunnelling isn't calculated again for the mean values without four-phonon scattering and with one isotope of each element, but is held at 1.4 W/(m K).", "By the fitted force constants, the lowest optical mode at Γ is 39 cm⁻¹, moving the atoms mostly perpendicular to c, with 52% of its kinetic energy on Ag, 18% on C, 15% on N and 12% on Co; and the lowest mode of the waves that double the cell, at X, is 26 cm⁻¹, moving the atoms mostly perpendicular to c, with 40% of its kinetic energy on Ag, 26% on C, 20% on N (10% on N1) and 12% on Co. Under 40 cm⁻¹ the fit can be off by tens of cm⁻¹, and can hide a weak instability. A mode can be low because its atoms are heavy, so these shares needn't show which atom is held most loosely.", "At 600 K its phonons are strongly damped. Heat then also shifts their frequencies, which is left out, and can change the value by a third or more. The widths and the four-phonon share may be too high, and the conductivity too low, since the crystal has stiff bonds, with phonons up to 3262 cm⁻¹, and where such bonds swing, as in a molecular ion, this method can overstate four-phonon scattering. Hydrogen's zero-point motion is large, and its effect on the force constants is left out. In our test, r²SCAN gave LiH 1.5 times its measured conductivity, and NaH 3 times a pressed pellet's.", "A separate calculation of its harmonic spectrum, by frozen waves, found no imaginary mode at its own wavevectors.", "The remaining notes are on the crystal's structure and ground state.", "The crystal's relaxation moved far from the starting structure.", "The magnetic order is undecided, since the lowest states are too close to rank with confidence."]}, "run_times": {"this_property": ["Drawing of randomly displaced supercells: 8 s on 4 vCPUs (Intel Xeon).", "r²SCAN+rVV10 single point, 40 runs (spin-polarised): from 23 s (210 atoms, 1 k-point) to 3.1 min (350 atoms, 2 k-points) on 16 vCPUs, summing to 46 min.", "PBEsol+U single point, 2 runs (70 atoms, 12 k-points, spin-polarised): 50 to 56 s each on 4 vCPUs (Intel Xeon).", "PBEsol+U single point (70 atoms, 54 k-points, spin-polarised): 49 s on 16 vCPUs (Intel Xeon).", "PBEsol+U search for the lowest filling of the orbitals (70 atoms, 4 k-points, spin-polarised, light settings): 2.5 min on 4 vCPUs (Intel Xeon).", "PBEsol+U relaxation (70 atoms, 12 k-points, spin-polarised, 8 steps): 56 s on 16 vCPUs (Intel Xeon).", "PBEsol+U single point with band energies, 2 runs (70 atoms, 54 k-points, spin-polarised): 78 s (bands at 22 k-points) and 2.2 min (bands at 33 k-points) on 16 vCPUs (Intel Xeon).", "PBEsol+U DFPT permittivity and Born charges with their ground state (70 atoms, 24 k-points, further k-points of its own for the field's response, spin-polarised): 2.8 min on 16 vCPUs (Intel Xeon).", "phono3py and FourPhonon, phonon Boltzmann transport with three-phonon scattering and randomly sampled four-phonon processes, after a fit of force constants to given forces (70 atoms, 45 three-phonon q-points): 10 min on 16 vCPUs (AMD EPYC).", "Together these used 18 vCPU-hours."]}}